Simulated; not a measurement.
{"formula": "ZnPo", "space_group": "F-43m", "property": "Bader charges", "method": {"name": "r²SCAN+rVV10, with Bader's analysis of the density", "program": "our DFT code", "known_error": "In our tests on over 100 crystals, our DFT code's and VASP's mean charges of an element differed by 0.01 e in the median, and by about 0.3 e at most, in perchlorates, where our DFT code's match a calculation with all the electrons."}, "notes": ["A Bader charge is not an oxidation state: in a salt it's usually smaller, and in an alloy it also counts how the atoms share the space.", "Our own script averages the atoms' charges, and gives any maximum of the density on a bond between two like atoms of a non-metal or metalloid to those atoms.", "The values leave out spin–orbit coupling.", "The remaining notes are on the crystal's structure and ground state.", "Nearly all the compounds of Po from which the hull is built are copies of like elements' compounds, so a missing competing phase is likelier than usual.", "Without spin–orbit coupling, the gap in r²SCAN+rVV10 of a compound of Pb, Bi or Po can be far wider than the real one, as it is in PbTe and Bi₂Te₃.", "With spin–orbit coupling a gap in r²SCAN+rVV10 is usually too narrow, so it needn't be nearer the real one than the gap without."], "structure": {"cell": {"a": 6.288}, "sites": [["Zn", "4a", 0, 0, 0], ["Po", "4c", 0.25, 0.25, 0.25]], "relaxed_in": "r²SCAN+rVV10", "starting_structure": "a measured one from the Crystallography Open Database"}, "values": {"mean_charges_e": {"Zn": 0.47, "Po": -0.47}, "mean_basin_volumes_Å3": {"Zn": 18.8, "Po": 43.3}}, "ground_state": {"method": "r²SCAN+rVV10", "program": "our DFT code", "energy_above_hull_meV_per_atom": 0, "magnetic_order": "none"}, "run_times": {"this_property": ["Our DFT code, r²SCAN+rVV10 single point with Bader charges (2 atoms, 9×9×9 k-mesh): 4 s on 4 vCPUs (AMD EPYC)."]}}